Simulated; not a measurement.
{"material": "amorphous In₇₀Si₃₀ oxide", "family": "amorphous oxide semiconductors", "design": {"base": "In", "second": "Si", "second_percent": 30, "third": null, "third_percent": 0, "fourth": null, "fourth_percent": 0}, "nominal_atomic_percent": {"In": 26.42, "O": 62.26, "Si": 11.32}, "method": "One cell of this glass, which learned potentials quenched from the melt and DFT then relaxed. One cell's values scatter about the glass's. Springs kept the hot anions from pairing. So fast a quench leaves more disorder than a real glass has, and the composition may really crystallise or unmix. VASP then calculated the cells in r²SCAN+rVV10 at one k-point, without spin. A cell counts as relaxed if no force is over 0.15 eV/Å. A learned potential proposes how the ions follow a strain or a field, and directions in which it slides are pinned. That can leave one cell's modulus a fifth too high. The moduli are Voigt's averages, an upper bound. Neighbours are counted within 1.32 times the cation's usual distance to its three nearest anions, and their means are over the cations. The mean bond length averages each kind of bond's median. The formation energy is from the elements' crystals and molecules, whose runs had their own cutoff and k-meshes, with no correction. The electrons' responses are plain r²SCAN's. The spectrum is of independent electrons on a finer mesh, with the empty bands raised by HSE06's shift. Tauc's line is fitted where α is 30,000 to 200,000 per cm, and no gap is given where it ends well below the cells' lowest transitions. The index is at 633 nm, from ε∞ in a finite field, with that spectrum's dispersion.", "check_against_measurements": {"summary": "Against measurements on dense films and bulk glasses of oxides and oxynitrides, this method's mean error, and its root-mean-square error in a change, were: density 1% low and 5% (45 cases); Young's modulus 18% low and 21% (29 cases); index 1% high and 3% (34 cases); dielectric constant κ 3% low and 37% (76 cases); Tauc gap 13% low and 23% (31 cases, and 1 with no value). Over amorphous materials of all sorts, they were 1% high and 2% for 50 bond lengths, and 1% high and 13% for 53 coordination numbers. No formation energy or thermal conductivity was compared.", "properties": {"density": {"bar": "met", "least_change_taken_as_resolved": "12%"}, "Young's modulus": {"bar": "missed, with an error in a change of 21% (23% among films), against a bar of 11% and 64% for predicting no change", "least_change_taken_as_resolved": "26%"}, "refractive index": {"bar": "missed, with an error in a change of 4.1% among films, against a bar of 3.5% and 19% for predicting no change", "least_change_taken_as_resolved": "7%"}, "dielectric constant κ": {"bar": "missed, with an error in a change of 37% (45% among films), against a bar of 15% and 90% for predicting no change", "least_change_taken_as_resolved": "57%"}, "mean bond length": {"bar": "missed, with an error in a change of 2.7% among films, against a bar of 2% and 22% for predicting no change", "least_change_taken_as_resolved": "4%"}, "mean coordination number": {"bar": "missed, with an error in a change of 13% (15% among films), against a bar of 10% and 69% for predicting no change", "least_change_taken_as_resolved": "17%"}}}, "atoms_in_the_cell": {"In": 26, "O": 61, "Si": 11}, "density_g_per_cm3": 5.628, "youngs_modulus_gpa": 94.25, "mean_coordination": 5.243, "mean_bond_length_angstrom": 2.047, "formation_energy_ev_per_atom": -2.171, "bulk_modulus_gpa": 90.345, "shear_modulus_gpa": 35.536, "failures": [], "structure_from_the_learned_potential": {"cubic_cell_side_angstrom": 10.828, "positions_angstrom": {"In": [[8.505, 3.384, 2.999], [2.185, 7.273, 3.193], [7.36, 0.307, 7.463], [2.15, 7.778, 8.472], [9.556, 8.304, 8.12], [8.466, 0.013, 1.229], [9.19, 3.266, 6.987], [7.488, 6.619, 1.511], [3.164, 1.64, 2.7], [9.06, 0.574, 4.636], [5.692, 4.312, 8.537], [0.085, 2.019, 0.907], [4.194, 6.82, 6.261], [0.659, 3.742, 4.889], [4.074, 1.926, 6.389], [2.757, 9.832, 5.185], [6.024, 0.736, 3.981], [10.635, 6.907, 5.199], [6.484, 7.741, 8.247], [0.838, 4.981, 7.943], [10.76, 5.701, 1.758], [2.885, 2.542, 9.84], [0.523, 0.897, 7.072], [5.391, 3.811, 1.541], [3.896, 10.305, 8.503], [7.507, 8.364, 4.828]], "O": [[0.381, 7.945, 2.129], [10.807, 10.04, 8.327], [10.388, 5.122, 6.215], [9.209, 1.057, 6.727], [3.421, 8.721, 7.05], [7.785, 9.344, 8.396], [10.66, 0.0, 0.097], [7.525, 4.331, 9.826], [2.058, 5.816, 1.396], [4.963, 8.736, 9.52], [8.742, 8.763, 1.194], [8.251, 6.62, 8.712], [1.335, 2.16, 3.633], [6.089, 2.38, 5.372], [2.417, 6.121, 7.203], [9.098, 6.802, 2.917], [6.06, 7.78, 6.16], [5.058, 1.64, 1.747], [5.09, 4.707, 5.592], [4.13, 3.669, 3.182], [5.316, 0.485, 7.418], [9.143, 7.953, 6.099], [2.133, 9.599, 9.661], [3.452, 6.014, 4.347], [0.541, 2.963, 6.996], [4.318, 8.213, 1.365], [4.089, 3.064, 8.201], [9.551, 2.765, 4.762], [0.323, 0.127, 5.04], [10.306, 0.697, 2.574], [6.313, 7.522, 3.104], [3.89, 8.531, 3.851], [2.044, 10.586, 3.073], [8.772, 2.093, 0.332], [7.433, 4.542, 4.35], [2.136, 2.256, 0.938], [0.259, 7.04, 8.677], [7.866, 2.06, 8.615], [7.793, 1.321, 2.955], [7.28, 10.467, 5.329], [2.808, 3.55, 5.423], [10.284, 3.709, 1.955], [0.722, 5.611, 3.773], [4.182, 0.796, 10.211], [5.127, 6.189, 8.149], [4.076, 4.385, 0.086], [6.153, 2.511, 10.562], [9.244, 5.956, 0.243], [4.013, 0.803, 4.533], [9.17, 9.293, 3.689], [3.337, 6.831, 10.211], [6.702, 0.004, 0.143], [2.574, 0.43, 6.849], [5.835, 10.005, 2.686], [1.814, 4.551, 9.829], [9.826, 4.365, 8.878], [7.229, 4.52, 1.71], [6.043, 6.768, 0.023], [1.423, 8.189, 4.936], [1.28, 1.278, 9.212], [7.208, 4.13, 6.982]], "Si": [[3.808, 4.467, 4.556], [7.734, 2.671, 10.072], [2.777, 5.39, 0.011], [4.717, 7.67, 10.709], [5.107, 8.603, 2.768], [5.515, 1.035, 0.261], [0.801, 10.583, 9.658], [8.818, 5.406, 9.604], [9.658, 8.323, 2.474], [0.777, 0.621, 3.558], [6.55, 3.945, 5.5]]}}, "structure_relaxed_by_dft": {"cubic_cell_side_angstrom": 10.801, "positions_angstrom": {"In": [[8.493, 3.381, 3.003], [2.19, 7.279, 3.159], [7.347, 0.307, 7.439], [2.131, 7.753, 8.457], [9.529, 8.269, 8.093], [8.436, 10.799, 1.235], [9.155, 3.266, 6.965], [7.481, 6.605, 1.516], [3.162, 1.657, 2.689], [9.049, 0.569, 4.617], [5.652, 4.328, 8.55], [0.077, 2.004, 0.871], [4.175, 6.822, 6.237], [0.663, 3.727, 4.878], [4.067, 1.931, 6.372], [2.722, 9.817, 5.178], [6.007, 0.739, 3.96], [10.58, 6.873, 5.148], [6.463, 7.736, 8.224], [0.825, 4.972, 7.924], [10.757, 5.667, 1.747], [2.865, 2.532, 9.806], [0.517, 0.894, 7.069], [5.4, 3.807, 1.518], [3.883, 10.276, 8.48], [7.482, 8.35, 4.808]], "O": [[0.389, 7.925, 2.076], [10.796, 9.983, 8.302], [10.339, 5.112, 6.203], [9.201, 1.042, 6.709], [3.386, 8.711, 7.03], [7.773, 9.328, 8.38], [10.594, 10.752, 0.113], [7.499, 4.326, 9.815], [2.086, 5.784, 1.409], [4.956, 8.722, 9.515], [8.687, 8.707, 1.192], [8.22, 6.608, 8.701], [1.34, 2.15, 3.631], [6.086, 2.397, 5.35], [2.412, 6.098, 7.191], [9.097, 6.791, 2.953], [6.033, 7.789, 6.143], [5.062, 1.622, 1.75], [5.082, 4.724, 5.558], [4.13, 3.674, 3.153], [5.306, 0.496, 7.407], [9.112, 7.932, 6.072], [2.128, 9.56, 9.664], [3.435, 6.02, 4.317], [0.552, 2.96, 6.986], [4.292, 8.18, 1.384], [4.069, 3.064, 8.179], [9.532, 2.751, 4.752], [0.356, 0.114, 5.024], [10.277, 0.701, 2.564], [6.294, 7.468, 3.11], [3.896, 8.534, 3.869], [2.051, 10.552, 3.021], [8.751, 2.072, 0.315], [7.461, 4.568, 4.366], [2.128, 2.259, 0.935], [0.245, 7.01, 8.692], [7.85, 2.066, 8.57], [7.772, 1.325, 2.939], [7.256, 10.445, 5.311], [2.811, 3.545, 5.398], [10.257, 3.69, 1.928], [0.727, 5.582, 3.754], [4.157, 0.787, 10.19], [5.1, 6.196, 8.128], [4.087, 4.372, 0.051], [6.135, 2.496, 10.528], [9.229, 5.947, 0.257], [3.999, 0.806, 4.52], [9.163, 9.289, 3.666], [3.314, 6.819, 10.187], [6.69, 10.788, 0.126], [2.57, 0.447, 6.857], [5.877, 9.953, 2.679], [1.796, 4.538, 9.813], [9.798, 4.344, 8.871], [7.234, 4.511, 1.719], [6.004, 6.713, 0.05], [1.397, 8.17, 4.895], [1.235, 1.267, 9.229], [7.174, 4.149, 6.989]], "Si": [[3.8, 4.474, 4.528], [7.717, 2.666, 10.033], [2.779, 5.37, 0.006], [4.696, 7.645, 10.692], [5.104, 8.57, 2.777], [5.499, 1.019, 0.256], [0.784, 10.523, 9.656], [8.793, 5.394, 9.591], [9.645, 8.302, 2.459], [0.786, 0.609, 3.532], [6.543, 3.966, 5.494]]}}, "run_times": ["melt and quench on the learned potential PET-MAD-S 1.6, 6 runs (98 to 101 atoms): 1,831 to 4,957 s each on 16 vCPUs (AMD EPYC, Intel Xeon).", "r²SCAN+rVV10 relaxation in VASP, 6 runs (98 to 101 atoms): 508 to 2,440 s each on 16 vCPUs (AMD EPYC, Intel Xeon).", "r²SCAN response to a field in VASP, 4 runs (98 atoms): 1,989 to 2,584 s each on 16 vCPUs (AMD EPYC).", "r²SCAN+rVV10 force constants in VASP, 4 runs (98 atoms): 614 to 1,123 s each on 16 vCPUs (AMD EPYC, Intel Xeon).", "r²SCAN+rVV10 elastic constants in VASP, 6 runs (98 to 101 atoms): 1,049 to 1,414 s each on 16 vCPUs (AMD EPYC, Intel Xeon).", "HSE06 levels in VASP, 4 runs (98 atoms): 179 to 320 s each on 16 vCPUs (AMD EPYC).", "r²SCAN optical spectrum in VASP, 4 runs (98 atoms): 903 to 1,786 s each on 16 vCPUs (AMD EPYC, Intel Xeon)."]}